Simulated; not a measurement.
{"material": "VRh on CdZnTe₂(110)", "family": "metallic compounds on III–V and II–VI semiconductors", "design": {"semiconductor": "CdZnTe2", "face": "(110)", "contact": "VRh"}, "name": "VRh on CdZnTe₂(110)", "semiconductor": "CdZnTe2", "semiconductor_face": "(110)", "contact": "VRh", "contact_structure": "relaxed from COD 1523175", "contact_space_group": "P4/mmm", "spin": "none, so any magnetic order is left out", "terminating_element": null, "segregated_element": null, "method": "Periodic cells of alternating semiconductor and contact, each with two interfaces and its own orientation of the contact, which takes the strain. The learned potential PET-MAD chose each cell's endings and arrangement. Our DFT code then relaxed all but the semiconductor's middle in r²SCAN (PAW, 480 eV). A barrier joins r²SCAN's Fermi level to the bulk's HSE06 band edges through the electrostatic potential in that middle, with spin–orbit coupling in the valence edge. It and the interface energy are means of the cell's two interfaces. The interface energy is against the bulk semiconductor and the strained contact, whose strain energy is the learned potential's, at the chemical potentials given, which are in the middle of any range that is left free, and against the pure element for any added atoms. That with no reservoir has each cell at the potentials that favour it least, of those that the two crystals allow with the difference between the two mixed elements held as given. A relaxation has settled once its forces are under 0.12 eV/Å and the next step promises under 0.03 eV, or once they are under 0.35 eV/Å and two steps have gained under 0.03 eV.", "check_against_measurements": {"summary": "This method failed its comparison with measurements on such contacts. Against 47 published barriers of cleanly laid contacts on III–V crystals, nearly all pure metals and two on an antimony-covered face, it was 0.30 eV off (root mean square), and 0.19 eV too low on average. The difference between two contacts on one crystal was 0.22 eV off, which is worse than the 0.17 eV of predicting none, though the difference between two semiconductors under one metal did beat that. These compounds, the ordered alloys and interface energies are unchecked. So these values are this method's, and aren't known to be a real contact's.", "properties": {}}, "notes": ["every interface is clean and at 0 K; the search lets the outer 3 to 4 Å of each crystal mix, which for a reactive metal can take up most or all of the contact, as that may be only 11 Å thick", "the search is short and can miss the lowest arrangement, and the barriers have no image lowering or band bending", "the k-mesh is shifted to leave out the zone's centre, so states at a band's very edge aren't sampled; a negative barrier means that the Fermi level lies in the band, and its size is rough", "VASP supplied the band edges' small steps from the k-mesh to the true extrema, and the spin–orbit shift", "the two mixed elements' chemical potentials differ as the energies of formation of CdTe and ZnTe do, or as nearly as the contact allows", "CdZnTe₂ is an ordered crystal, which stands for the alloy with equal parts", "a parent compound's calculated gap is 0.2 to 0.4 eV too narrow, so this crystal's is probably narrower than the real alloy's", "the comparison with measurements above has no II–VI crystal; in a separate one, electron barriers on ZnS, ZnTe and CdTe were nearly 0.4 eV too low"], "caution": "Some of these results are doubtful; see the notes after them.", "electron_barrier_eV": 0.38, "hole_barrier_eV": 1.09, "hse06_band_gap_eV": 1.48, "interface_energy_J_per_m2": 0.99, "interface_energy_with_no_reservoir_J_per_m2": 1.36, "values_are": "means over the cells", "cells_without_a_result": 0, "barrier_standard_error_eV": 0.07, "barrier_standard_error_is": "from the 0.14 eV by which such a contact's cells usually scatter", "chemical_potentials_against_the_elements_eV": {"Cd": -0.56, "Zn": -0.56, "Te": -0.56, "V": -0.4, "Rh": -0.4}, "cells": [{"contact_face": "(110)", "contact_strains_percent": [1.6, 0.6], "area_angstrom2": 85.5, "formula": "Cd18Rh46Te39V42Zn21", "electron_barrier_eV": 0.3, "hole_barrier_eV": 1.18, "interface_energy_J_per_m2": 1.19, "rough_electron_barriers_at_the_semiconductors_upper_and_lower_faces_from_the_field_in_its_middle_eV": [0.47, 0.13], "k_mesh": [4, 2, 1], "largest_force_eV_per_angstrom": 0.082, "relaxation_settled": true, "thickest_mixed_layer_angstrom": 0.3, "contact_atoms": 88, "contact_atoms_over_3.6_angstrom_from_the_semiconductors": 60, "structure_from_the_learned_potential": {"lattice_angstrom": [[4.468, 6.376, 0.0], [-8.936, 6.376, 0.0], [2.49, -2.047, 42.61]], "species": ["V", "V", "V", "V", "Rh", "Rh", "V", "Rh", "V", "Rh", "Rh", "Rh", "V", "V", "V", "V", "V", "V", "Rh", "Rh", "Rh", "Rh", "Rh", "Rh", "Zn", "Te", "Zn", "Te", "Rh", "Zn", "Rh", "Te", "Te", "Cd", "Te", "Te", "Cd", "Cd", "Zn", "Te", "Zn", "Te", "Zn", "Te", "Te", "Cd", "Te", "Cd", "Te", "Cd", "Zn", "Te", "Zn", "Te", "Zn", "Te", "Te", "Cd", "Te", "Cd", "Te", "Cd", "Zn", "Te", "Zn", "Te", "Zn", "Te", "Te", "Cd", "Te", "Cd", "Te", "Cd", "Zn", "Te", "Zn", "Te", "Zn", "Te", "Te", "Cd", "Te", "Cd", "Te", "Cd", "Zn", "Zn", "Te", "Te", "Zn", "Te", "Cd", "Cd", "Te", "Te", "Te", "Cd", "Te", "Te", "Rh", "Zn", "Zn", "Zn", "Rh", "Te", "Rh", "Rh", "Rh", "V", "Rh", "V", "Rh", "Rh", "V", "V", "V", "V", "Rh", "V", "Rh", "Rh", "Rh", "Rh", "V", "V", "Rh", "V", "V", "V", "V", "V", "V", "V", "V", "V", "Rh", "Rh", "Rh", "Rh", "Rh", "Rh", "V", "V", "V", "V", "V", "V", "Rh", "Rh", "Rh", "Rh", "Rh", "Rh", "V", "V", "V", "V", "V", "V", "Rh", "Rh", "Rh", "Rh", "Rh", "Rh"], "cartesian_positions_angstrom": [[2.929, 6.711, -16.474], [-5.256, 7.761, -16.436], [-2.4, 5.665, -16.357], [-0.039, 8.737, -16.347], [-5.046, 5.134, -16.362], [0.357, 6.046, -16.36], [0.678, 3.395, -16.381], [-1.915, 2.93, -16.329], [-3.139, 10.916, -16.349], [-7.831, 7.157, -16.346], [-2.73, 8.328, -16.313], [-5.691, 10.397, -16.334], [-1.101, 7.208, -14.696], [-3.544, 4.066, -14.679], [-6.589, 5.899, -14.489], [-0.235, 2.087, -14.534], [1.648, 4.813, -14.517], [-4.105, 9.607, -14.471], [-0.933, 4.612, -14.449], [1.585, 7.505, -14.437], [-4.02, 6.775, -14.419], [-4.83, 12.178, -14.405], [-1.475, 9.826, -14.376], [-6.489, 8.591, -14.387], [0.318, 6.124, -12.649], [-2.123, 2.938, -12.66], [-4.938, 5.168, -12.603], [-2.574, 8.082, -12.548], [0.731, 3.544, -12.542], [-5.731, 10.538, -12.531], [-3.164, 10.825, -12.495], [-7.825, 7.171, -12.435], [0.052, 5.172, -10.101], [2.033, 3.019, -10.15], [-4.529, 4.983, -9.974], [-4.564, 11.067, -9.952], [-2.2, 9.554, -9.961], [-2.175, 3.506, -9.776], [-4.508, 6.437, -7.74], [-2.224, 7.81, -7.812], [-8.92, 6.336, -7.807], [-6.759, 7.844, -7.856], [0.058, 6.459, -7.714], [2.299, 7.875, -7.859], [-4.468, 4.912, -5.585], [-2.234, 9.564, -5.585], [-4.468, 11.288, -5.585], [2.234, 3.188, -5.585], [0.0, 4.912, -5.585], [-2.234, 3.188, -5.585], [-4.468, 6.376, -3.351], [-2.234, 7.841, -3.351], [-8.936, 6.376, -3.351], [-6.702, 7.841, -3.351], [0.0, 6.376, -3.351], [2.234, 7.841, -3.351], [-4.468, 4.912, -1.117], [-2.234, 9.564, -1.117], [-4.468, 11.288, -1.117], [2.234, 3.188, -1.117], [0.0, 4.912, -1.117], [-2.234, 3.188, -1.117], [-4.468, 6.376, 1.117], [-2.234, 7.841, 1.117], [-8.936, 6.376, 1.117], [-6.702, 7.841, 1.117], [0.0, 6.376, 1.117], [2.234, 7.841, 1.117], [-4.468, 4.912, 3.351], [-2.234, 9.564, 3.351], [-4.468, 11.288, 3.351], [2.234, 3.188, 3.351], [0.0, 4.912, 3.351], [-2.234, 3.188, 3.351], [-4.468, 6.376, 5.585], [-2.234, 7.841, 5.585], [-8.936, 6.376, 5.585], [-6.702, 7.841, 5.585], [0.0, 6.376, 5.585], [2.234, 7.841, 5.585], [-4.47, 4.888, 7.787], [-2.223, 9.525, 7.834], [-4.455, 11.267, 7.8], [2.23, 3.214, 7.786], [0.01, 4.933, 7.839], [-2.212, 3.195, 7.799], [-4.52, 6.422, 9.933], [0.003, 0.013, 9.985], [-6.743, 7.848, 10.023], [-2.215, 7.768, 10.066], [0.059, 6.359, 10.092], [2.26, 7.873, 10.069], [-2.11, 3.464, 12.032], [-2.264, 9.737, 12.036], [-4.627, 11.181, 12.127], [-4.474, 4.985, 12.163], [0.253, 4.92, 12.357], [-6.537, 9.042, 12.538], [-2.978, 8.214, 14.608], [0.598, 0.959, 14.644], [-3.578, 11.032, 14.716], [-5.348, 5.262, 14.706], [-0.077, 6.006, 14.81], [2.724, 4.232, 14.847], [-5.624, 7.944, 14.903], [-2.5, 3.003, 14.907], [-2.023, 9.953, 16.566], [-3.993, 6.484, 16.615], [1.099, 7.553, 16.649], [-4.63, 9.503, 16.61], [3.66, 5.862, 16.631], [-6.86, 6.153, 16.621], [-1.505, 4.811, 16.683], [1.646, 2.55, 16.661], [-1.412, 7.406, 16.793], [-4.094, 3.939, 16.818], [-0.816, 2.154, 16.883], [1.114, 4.969, 16.909], [-3.179, 8.386, 18.489], [-5.684, 7.783, 18.452], [-2.474, 3.035, 18.578], [-8.272, 7.23, 18.538], [-6.092, 10.424, 18.539], [-5.458, 5.176, 18.551], [-3.574, 11.035, 18.482], [-0.555, 8.834, 18.647], [-0.219, 6.217, 18.644], [0.138, 3.551, 18.656], [2.462, 6.745, 18.692], [-2.831, 5.723, 18.73], [-3.994, 4.006, 20.538], [-1.65, 7.369, 20.556], [-6.908, 6.211, 20.52], [-4.654, 9.415, 20.456], [-0.862, 2.018, 20.447], [1.278, 5.055, 20.473], [-1.383, 4.643, 20.527], [1.015, 7.748, 20.532], [-4.32, 6.783, 20.47], [-2.133, 9.983, 20.475], [1.778, 2.422, 20.477], [3.906, 5.684, 20.49], [-0.575, 8.849, 22.375], [-2.788, 5.709, 22.356], [-3.567, 11.039, 22.418], [-5.799, 7.785, 22.512], [2.435, 6.719, 22.45], [0.179, 3.554, 22.332], [-2.379, 2.984, 22.438], [-0.136, 6.167, 22.419], [-5.413, 5.154, 22.394], [-3.219, 8.374, 22.402], [0.508, 0.928, 22.417], [2.772, 4.091, 22.419], [-1.617, 7.389, 24.26], [-3.993, 3.979, 24.222], [-4.73, 9.304, 24.287], [-6.842, 6.29, 24.317], [1.275, 5.131, 24.428], [-0.957, 1.985, 24.437], [0.959, 7.763, 24.336], [-1.357, 4.666, 24.327], [-2.121, 9.98, 24.313], [-4.188, 6.668, 24.312], [3.918, 5.667, 24.332], [1.585, 2.529, 24.335]]}, "structure_relaxed_in_r2scan": {"lattice_angstrom": [[4.468, 6.376, 0.0], [-8.936, 6.376, 0.0], [2.513, -2.053, 42.509]], "species": ["V", "V", "V", "V", "Rh", "Rh", "V", "Rh", "V", "Rh", "Rh", "Rh", "V", "V", "V", "V", "V", "V", "Rh", "Rh", "Rh", "Rh", "Rh", "Rh", "Zn", "Te", "Zn", "Te", "Rh", "Zn", "Rh", "Te", "Te", "Cd", "Te", "Te", "Cd", "Cd", "Zn", "Te", "Zn", "Te", "Zn", "Te", "Te", "Cd", "Te", "Cd", "Te", "Cd", "Zn", "Te", "Zn", "Te", "Zn", "Te", "Te", "Cd", "Te", "Cd", "Te", "Cd", "Zn", "Te", "Zn", "Te", "Zn", "Te", "Te", "Cd", "Te", "Cd", "Te", "Cd", "Zn", "Te", "Zn", "Te", "Zn", "Te", "Te", "Cd", "Te", "Cd", "Te", "Cd", "Zn", "Zn", "Te", "Te", "Zn", "Te", "Cd", "Cd", "Te", "Te", "Te", "Cd", "Te", "Te", "Rh", "Zn", "Zn", "Zn", "Rh", "Te", "Rh", "Rh", "Rh", "V", "Rh", "V", "Rh", "Rh", "V", "V", "V", "V", "Rh", "V", "Rh", "Rh", "Rh", "Rh", "V", "V", "Rh", "V", "V", "V", "V", "V", "V", "V", "V", "V", "Rh", "Rh", "Rh", "Rh", "Rh", "Rh", "V", "V", "V", "V", "V", "V", "Rh", "Rh", "Rh", "Rh", "Rh", "Rh", "V", "V", "V", "V", "V", "V", "Rh", "Rh", "Rh", "Rh", "Rh", "Rh"], "cartesian_positions_angstrom": [[2.887, 6.682, -16.418], [-5.254, 7.669, -16.289], [-2.441, 5.613, -16.485], [-0.066, 8.682, -16.398], [-5.068, 5.089, -16.325], [0.32, 6.013, -16.336], [0.661, 3.39, -16.318], [-1.939, 2.9, -16.308], [-3.172, 10.892, -16.261], [-7.85, 7.146, -16.28], [-2.78, 8.287, -16.283], [-5.707, 10.355, -16.261], [-1.095, 7.164, -14.751], [-3.61, 3.938, -14.74], [-6.603, 5.837, -14.498], [-0.296, 2.087, -14.574], [1.583, 4.797, -14.53], [-4.181, 9.559, -14.478], [-1.084, 4.681, -14.408], [1.518, 7.505, -14.423], [-3.852, 6.594, -14.408], [-4.844, 12.166, -14.366], [-1.521, 9.782, -14.383], [-6.52, 8.596, -14.303], [0.258, 6.156, -12.648], [-2.164, 2.91, -12.662], [-4.943, 5.137, -12.579], [-2.566, 8.073, -12.578], [0.699, 3.594, -12.494], [-5.756, 10.552, -12.526], [-3.158, 10.828, -12.479], [-7.852, 7.162, -12.458], [0.008, 5.182, -10.136], [2.028, 3.047, -10.167], [-4.546, 4.971, -9.936], [-4.596, 11.092, -9.933], [-2.246, 9.573, -9.993], [-2.201, 3.492, -9.804], [-4.495, 6.448, -7.751], [-2.206, 7.814, -7.818], [-8.904, 6.329, -7.822], [-6.752, 7.856, -7.858], [0.082, 6.44, -7.749], [2.31, 7.875, -7.854], [-4.468, 4.912, -5.585], [-2.234, 9.564, -5.585], [-4.468, 11.288, -5.585], [2.234, 3.188, -5.585], [0.0, 4.912, -5.585], [-2.234, 3.188, -5.585], [-4.468, 6.376, -3.351], [-2.234, 7.841, -3.351], [-8.936, 6.376, -3.351], [-6.702, 7.841, -3.351], [0.0, 6.376, -3.351], [2.234, 7.841, -3.351], [-4.468, 4.912, -1.117], [-2.234, 9.564, -1.117], [-4.468, 11.288, -1.117], [2.234, 3.188, -1.117], [0.0, 4.912, -1.117], [-2.234, 3.188, -1.117], [-4.468, 6.376, 1.117], [-2.234, 7.841, 1.117], [-8.936, 6.376, 1.117], [-6.702, 7.841, 1.117], [0.0, 6.376, 1.117], [2.234, 7.841, 1.117], [-4.468, 4.912, 3.351], [-2.234, 9.564, 3.351], [-4.468, 11.288, 3.351], [2.234, 3.188, 3.351], [0.0, 4.912, 3.351], [-2.234, 3.188, 3.351], [-4.468, 6.376, 5.585], [-2.234, 7.841, 5.585], [-8.936, 6.376, 5.585], [-6.702, 7.841, 5.585], [0.0, 6.376, 5.585], [2.234, 7.841, 5.585], [-4.458, 4.896, 7.781], [-2.209, 9.522, 7.863], [-4.444, 11.265, 7.774], [2.219, 3.234, 7.793], [0.005, 4.96, 7.851], [-2.204, 3.195, 7.824], [-4.506, 6.422, 9.949], [0.032, 0.003, 9.974], [-6.726, 7.854, 9.995], [-2.206, 7.799, 10.104], [0.067, 6.38, 10.146], [2.282, 7.878, 10.079], [-2.108, 3.463, 12.073], [-2.277, 9.775, 12.106], [-4.632, 11.219, 12.103], [-4.463, 5.0, 12.17], [0.236, 4.937, 12.383], [-6.516, 9.063, 12.514], [-3.062, 8.255, 14.691], [0.577, 0.962, 14.68], [-3.501, 11.092, 14.661], [-5.361, 5.211, 14.753], [-0.12, 5.973, 14.837], [2.852, 4.112, 14.866], [-5.721, 7.84, 14.83], [-2.562, 2.978, 14.932], [-2.09, 9.927, 16.599], [-4.069, 6.498, 16.637], [1.013, 7.55, 16.631], [-4.716, 9.28, 16.743], [3.698, 5.782, 16.624], [-6.91, 6.096, 16.736], [-1.484, 4.72, 16.676], [1.61, 2.516, 16.649], [-1.5, 7.304, 16.883], [-4.109, 3.964, 16.901], [-0.884, 2.013, 16.916], [1.218, 4.975, 16.973], [-3.18, 8.304, 18.504], [-5.774, 7.731, 18.491], [-2.482, 2.962, 18.556], [-8.374, 7.23, 18.542], [-6.115, 10.397, 18.541], [-5.456, 5.122, 18.554], [-3.586, 11.005, 18.473], [-0.576, 8.781, 18.634], [-0.215, 6.153, 18.616], [0.124, 3.524, 18.615], [2.411, 6.676, 18.694], [-2.822, 5.632, 18.737], [-4.002, 3.939, 20.48], [-1.662, 7.325, 20.484], [-6.882, 6.25, 20.447], [-4.714, 9.306, 20.417], [-0.917, 1.942, 20.486], [1.286, 5.048, 20.519], [-1.341, 4.554, 20.493], [0.964, 7.716, 20.503], [-4.321, 6.726, 20.45], [-2.181, 9.967, 20.439], [1.682, 2.433, 20.459], [3.946, 5.601, 20.465], [-0.62, 8.826, 22.312], [-2.817, 5.665, 22.235], [-3.522, 10.98, 22.37], [-5.806, 7.712, 22.447], [2.403, 6.68, 22.435], [0.18, 3.515, 22.404], [-2.448, 2.982, 22.396], [-0.227, 6.164, 22.379], [-5.414, 5.11, 22.361], [-3.228, 8.325, 22.366], [0.534, 0.847, 22.378], [2.836, 4.005, 22.376], [-1.607, 7.38, 24.231], [-4.044, 3.907, 24.2], [-4.74, 9.192, 24.27], [-6.793, 6.277, 24.296], [1.254, 5.104, 24.286], [-0.96, 1.911, 24.3], [0.9, 7.761, 24.289], [-1.488, 4.689, 24.279], [-2.15, 9.946, 24.29], [-4.126, 6.588, 24.294], [3.975, 5.566, 24.27], [1.636, 2.456, 24.284]]}}, {"contact_face": "(001)", "contact_strains_percent": [1.3, -4.8], "area_angstrom2": 85.5, "formula": "Cd18Rh48Te41V36Zn21", "electron_barrier_eV": 0.33, "hole_barrier_eV": 1.15, "interface_energy_J_per_m2": 0.85, "k_mesh": [4, 2, 1], "largest_force_eV_per_angstrom": 0.084, "relaxation_settled": true, "thickest_mixed_layer_angstrom": 0.0, "contact_atoms": 84, "contact_atoms_over_3.6_angstrom_from_the_semiconductors": 55, "structure_from_the_learned_potential": {"lattice_angstrom": [[4.468, 6.376, 0.0], [-8.936, 6.376, 0.0], [0.726, -5.278, 42.153]], "species": ["V", "V", "V", "V", "V", "V", "V", "V", "V", "V", "V", "V", "Rh", "Rh", "Rh", "Rh", "Rh", "Rh", "Rh", "Rh", "Rh", "Rh", "Rh", "Rh", "Zn", "Te", "Zn", "Te", "Te", "Zn", "Te", "Cd", "Te", "Te", "Te", "Cd", "Cd", "Zn", "Te", "Zn", "Te", "Zn", "Te", "Te", "Cd", "Te", "Cd", "Te", "Cd", "Zn", "Te", "Zn", "Te", "Zn", "Te", "Te", "Cd", "Te", "Cd", "Te", "Cd", "Zn", "Te", "Zn", "Te", "Zn", "Te", "Te", "Cd", "Te", "Cd", "Te", "Cd", "Zn", "Te", "Zn", "Te", "Zn", "Te", "Te", "Cd", "Te", "Cd", "Te", "Cd", "Zn", "Zn", "Te", "Te", "Zn", "Te", "Cd", "Cd", "Te", "Te", "Te", "Cd", "Zn", "Te", "Te", "Te", "Zn", "Te", "Zn", "Rh", "Rh", "Rh", "Rh", "Rh", "Rh", "Rh", "Rh", "Rh", "Rh", "Rh", "Rh", "V", "V", "V", "V", "V", "V", "V", "V", "V", "V", "V", "V", "Rh", "Rh", "Rh", "Rh", "Rh", "Rh", "Rh", "Rh", "Rh", "Rh", "Rh", "Rh", "V", "V", "V", "V", "V", "V", "V", "V", "V", "V", "V", "V", "Rh", "Rh", "Rh", "Rh", "Rh", "Rh", "Rh", "Rh", "Rh", "Rh", "Rh", "Rh"], "cartesian_positions_angstrom": [[-4.242, 4.207, -16.444], [-2.082, 7.447, -16.413], [-7.705, 6.473, -16.242], [-5.266, 9.851, -16.24], [-4.585, 6.989, -16.328], [0.667, 5.519, -16.297], [-1.61, 2.252, -16.257], [-2.525, 9.978, -16.272], [-1.801, 4.887, -16.328], [0.389, 8.026, -16.301], [0.85, 2.944, -16.127], [3.155, 6.083, -16.069], [-5.909, 5.396, -14.954], [-6.342, 8.072, -14.85], [-3.061, 3.327, -14.51], [-3.29, 5.946, -14.502], [-0.735, 6.504, -14.503], [-3.717, 8.563, -14.566], [-1.131, 9.129, -14.458], [-4.065, 11.232, -14.467], [-0.48, 3.876, -14.344], [2.165, 4.382, -14.385], [0.004, 1.185, -14.32], [1.799, 7.084, -14.232], [-4.621, 4.53, -12.825], [-7.031, 6.395, -12.816], [0.607, 5.463, -12.58], [-5.431, 9.318, -12.703], [-2.159, 7.59, -12.543], [3.358, 5.867, -12.556], [-1.623, 2.387, -12.476], [-2.361, 9.498, -10.195], [-4.533, 4.811, -10.115], [0.067, 4.987, -9.988], [-4.493, 11.486, -10.046], [-2.206, 3.331, -9.805], [2.313, 3.322, -9.795], [-4.457, 6.323, -7.835], [-2.287, 7.85, -7.89], [-8.936, 6.404, -7.749], [-6.674, 7.792, -7.81], [-0.021, 6.441, -7.758], [2.239, 7.837, -7.783], [-4.468, 4.912, -5.585], [-2.234, 9.564, -5.585], [-4.468, 11.288, -5.585], [2.234, 3.188, -5.585], [0.0, 4.912, -5.585], [-2.234, 3.188, -5.585], [-4.468, 6.376, -3.351], [-2.234, 7.841, -3.351], [-8.936, 6.376, -3.351], [-6.702, 7.841, -3.351], [0.0, 6.376, -3.351], [2.234, 7.841, -3.351], [-4.468, 4.912, -1.117], [-2.234, 9.564, -1.117], [-4.468, 11.288, -1.117], [2.234, 3.188, -1.117], [0.0, 4.912, -1.117], [-2.234, 3.188, -1.117], [-4.468, 6.376, 1.117], [-2.234, 7.841, 1.117], [-8.936, 6.376, 1.117], [-6.702, 7.841, 1.117], [0.0, 6.376, 1.117], [2.234, 7.841, 1.117], [-4.468, 4.912, 3.351], [-2.234, 9.564, 3.351], [-4.468, 11.288, 3.351], [2.234, 3.188, 3.351], [0.0, 4.912, 3.351], [-2.234, 3.188, 3.351], [-4.468, 6.376, 5.585], [-2.234, 7.841, 5.585], [-8.936, 6.376, 5.585], [-6.702, 7.841, 5.585], [0.0, 6.376, 5.585], [2.234, 7.841, 5.585], [-4.492, 4.892, 7.83], [-2.237, 9.509, 7.85], [-4.449, 11.268, 7.796], [2.245, 3.193, 7.794], [0.019, 4.938, 7.828], [-2.22, 3.243, 7.743], [-0.002, 0.033, 9.949], [0.011, 6.471, 10.0], [2.26, 7.876, 9.966], [-6.669, 7.788, 10.019], [-4.458, 6.306, 10.078], [-2.283, 7.83, 10.148], [2.312, 3.313, 12.001], [-2.182, 3.334, 12.024], [-4.491, 11.482, 12.244], [0.086, 5.0, 12.215], [-4.52, 4.797, 12.352], [-2.361, 9.507, 12.44], [3.398, 5.872, 14.771], [-1.584, 2.359, 14.691], [-2.147, 7.603, 14.773], [-5.512, 9.326, 14.892], [0.669, 5.465, 14.794], [-7.07, 6.415, 15.028], [-4.602, 4.531, 15.069], [1.852, 7.077, 16.498], [0.009, 1.194, 16.614], [2.187, 4.419, 16.642], [-4.086, 11.28, 16.759], [-0.409, 3.849, 16.579], [-1.112, 9.142, 16.707], [-3.74, 8.612, 16.708], [-0.687, 6.481, 16.694], [-3.282, 5.964, 16.72], [-2.999, 3.321, 16.723], [-6.366, 8.127, 17.082], [-5.934, 5.445, 17.15], [3.154, 6.11, 18.463], [0.861, 2.981, 18.499], [0.477, 7.972, 18.472], [-1.703, 4.855, 18.478], [-2.614, 10.047, 18.425], [-1.538, 2.233, 18.554], [0.745, 5.487, 18.582], [-4.63, 7.074, 18.472], [-5.353, 9.918, 18.531], [-7.729, 6.544, 18.534], [-2.072, 7.477, 18.507], [-4.253, 4.247, 18.537], [-5.943, 5.42, 20.086], [-3.701, 8.622, 20.249], [-6.349, 8.109, 20.102], [-0.032, 1.204, 20.452], [-4.102, 11.28, 20.273], [2.21, 4.403, 20.482], [-0.399, 3.873, 20.564], [-2.99, 3.32, 20.44], [1.828, 7.057, 20.585], [-0.754, 6.521, 20.43], [-3.322, 5.959, 20.293], [-1.099, 9.145, 20.284], [-7.254, 6.38, 22.063], [-5.066, 9.551, 22.098], [1.284, 2.656, 22.103], [-1.602, 2.349, 22.229], [3.496, 5.877, 22.146], [0.572, 5.548, 22.274], [-2.043, 5.075, 22.282], [-4.587, 4.459, 22.203], [0.122, 8.249, 22.317], [-2.307, 7.627, 22.265], [-4.828, 7.006, 22.11], [-2.55, 10.183, 22.165], [-6.001, 5.472, 24.112], [-3.778, 8.656, 24.111], [-6.317, 8.082, 23.991], [0.03, 1.172, 23.813], [-4.087, 11.271, 23.979], [2.254, 4.349, 23.81], [-0.374, 3.836, 23.884], [-3.025, 3.354, 24.044], [1.865, 7.038, 23.856], [-0.782, 6.519, 24.244], [-3.426, 6.012, 24.156], [-1.184, 9.206, 24.323]]}, "structure_relaxed_in_r2scan": {"lattice_angstrom": [[4.468, 6.376, 0.0], [-8.936, 6.376, 0.0], [0.749, -5.295, 42.187]], "species": ["V", "V", "V", "V", "V", "V", "V", "V", "V", "V", "V", "V", "Rh", "Rh", "Rh", "Rh", "Rh", "Rh", "Rh", "Rh", "Rh", "Rh", "Rh", "Rh", "Zn", "Te", "Zn", "Te", "Te", "Zn", "Te", "Cd", "Te", "Te", "Te", "Cd", "Cd", "Zn", "Te", "Zn", "Te", "Zn", "Te", "Te", "Cd", "Te", "Cd", "Te", "Cd", "Zn", "Te", "Zn", "Te", "Zn", "Te", "Te", "Cd", "Te", "Cd", "Te", "Cd", "Zn", "Te", "Zn", "Te", "Zn", "Te", "Te", "Cd", "Te", "Cd", "Te", "Cd", "Zn", "Te", "Zn", "Te", "Zn", "Te", "Te", "Cd", "Te", "Cd", "Te", "Cd", "Zn", "Zn", "Te", "Te", "Zn", "Te", "Cd", "Cd", "Te", "Te", "Te", "Cd", "Zn", "Te", "Te", "Te", "Zn", "Te", "Zn", "Rh", "Rh", "Rh", "Rh", "Rh", "Rh", "Rh", "Rh", "Rh", "Rh", "Rh", "Rh", "V", "V", "V", "V", "V", "V", "V", "V", "V", "V", "V", "V", "Rh", "Rh", "Rh", "Rh", "Rh", "Rh", "Rh", "Rh", "Rh", "Rh", "Rh", "Rh", "V", "V", "V", "V", "V", "V", "V", "V", "V", "V", "V", "V", "Rh", "Rh", "Rh", "Rh", "Rh", "Rh", "Rh", "Rh", "Rh", "Rh", "Rh", "Rh"], "cartesian_positions_angstrom": [[-4.323, 4.24, -16.467], [-2.075, 7.448, -16.447], [-7.593, 6.454, -16.279], [-5.26, 9.779, -16.258], [-4.616, 6.896, -16.263], [0.651, 5.52, -16.35], [-1.628, 2.283, -16.347], [-2.435, 10.028, -16.232], [-1.85, 4.878, -16.34], [0.354, 8.08, -16.337], [0.868, 2.91, -16.151], [3.124, 6.114, -16.061], [-5.904, 5.387, -14.743], [-6.343, 8.064, -14.817], [-3.038, 3.323, -14.56], [-3.294, 5.936, -14.549], [-0.748, 6.487, -14.561], [-3.694, 8.565, -14.634], [-1.098, 9.11, -14.499], [-4.09, 11.258, -14.572], [-0.461, 3.867, -14.427], [2.166, 4.369, -14.461], [-0.032, 1.197, -14.425], [1.784, 7.072, -14.287], [-4.551, 4.516, -12.765], [-7.175, 6.464, -12.773], [0.607, 5.415, -12.619], [-5.384, 9.37, -12.725], [-2.167, 7.582, -12.571], [3.35, 5.863, -12.614], [-1.618, 2.408, -12.522], [-2.378, 9.499, -10.236], [-4.552, 4.817, -10.081], [0.061, 4.995, -10.007], [-4.504, 11.456, -9.999], [-2.211, 3.349, -9.833], [2.284, 3.298, -9.871], [-4.449, 6.345, -7.833], [-2.269, 7.857, -7.887], [-8.927, 6.403, -7.758], [-6.674, 7.812, -7.814], [-0.012, 6.433, -7.782], [2.245, 7.848, -7.788], [-4.468, 4.912, -5.585], [-2.234, 9.564, -5.585], [-4.468, 11.288, -5.585], [2.234, 3.188, -5.585], [0.0, 4.912, -5.585], [-2.234, 3.188, -5.585], [-4.468, 6.376, -3.351], [-2.234, 7.841, -3.351], [-8.936, 6.376, -3.351], [-6.702, 7.841, -3.351], [0.0, 6.376, -3.351], [2.234, 7.841, -3.351], [-4.468, 4.912, -1.117], [-2.234, 9.564, -1.117], [-4.468, 11.288, -1.117], [2.234, 3.188, -1.117], [0.0, 4.912, -1.117], [-2.234, 3.188, -1.117], [-4.468, 6.376, 1.117], [-2.234, 7.841, 1.117], [-8.936, 6.376, 1.117], [-6.702, 7.841, 1.117], [0.0, 6.376, 1.117], [2.234, 7.841, 1.117], [-4.468, 4.912, 3.351], [-2.234, 9.564, 3.351], [-4.468, 11.288, 3.351], [2.234, 3.188, 3.351], [0.0, 4.912, 3.351], [-2.234, 3.188, 3.351], [-4.468, 6.376, 5.585], [-2.234, 7.841, 5.585], [-8.936, 6.376, 5.585], [-6.702, 7.841, 5.585], [0.0, 6.376, 5.585], [2.234, 7.841, 5.585], [-4.494, 4.898, 7.824], [-2.237, 9.502, 7.877], [-4.451, 11.259, 7.766], [2.239, 3.184, 7.824], [0.016, 4.936, 7.818], [-2.229, 3.239, 7.769], [-0.004, 0.012, 9.933], [0.016, 6.457, 10.015], [2.26, 7.877, 9.976], [-6.678, 7.793, 10.034], [-4.46, 6.316, 10.086], [-2.274, 7.827, 10.158], [2.277, 3.31, 12.054], [-2.205, 3.338, 12.06], [-4.508, 11.461, 12.186], [0.063, 5.008, 12.227], [-4.542, 4.812, 12.35], [-2.384, 9.525, 12.467], [3.387, 5.887, 14.837], [-1.59, 2.371, 14.715], [-2.172, 7.605, 14.821], [-5.436, 9.384, 14.905], [0.657, 5.426, 14.824], [-7.161, 6.424, 15.015], [-4.57, 4.537, 15.052], [1.833, 7.065, 16.58], [-0.03, 1.21, 16.726], [2.184, 4.405, 16.693], [-4.101, 11.295, 16.835], [-0.413, 3.848, 16.659], [-1.104, 9.131, 16.731], [-3.724, 8.606, 16.789], [-0.714, 6.472, 16.722], [-3.3, 5.96, 16.767], [-2.979, 3.301, 16.763], [-6.364, 8.11, 17.009], [-5.936, 5.432, 17.065], [3.133, 6.109, 18.48], [0.898, 2.961, 18.516], [0.432, 7.972, 18.478], [-1.713, 4.855, 18.493], [-2.57, 10.066, 18.41], [-1.533, 2.249, 18.623], [0.746, 5.458, 18.627], [-4.664, 7.049, 18.443], [-5.382, 9.867, 18.526], [-7.684, 6.565, 18.541], [-2.066, 7.446, 18.552], [-4.266, 4.261, 18.541], [-5.952, 5.422, 20.118], [-3.711, 8.621, 20.237], [-6.332, 8.097, 20.163], [-0.017, 1.189, 20.466], [-4.098, 11.27, 20.238], [2.227, 4.384, 20.506], [-0.4, 3.846, 20.601], [-3.003, 3.323, 20.445], [1.844, 7.056, 20.595], [-0.758, 6.513, 20.458], [-3.34, 5.962, 20.298], [-1.111, 9.15, 20.279], [-7.237, 6.348, 22.111], [-5.024, 9.533, 22.143], [1.306, 2.632, 22.125], [-1.628, 2.344, 22.252], [3.523, 5.857, 22.138], [0.603, 5.532, 22.242], [-2.081, 5.063, 22.284], [-4.562, 4.439, 22.24], [0.131, 8.262, 22.303], [-2.304, 7.629, 22.258], [-4.829, 6.983, 22.163], [-2.553, 10.192, 22.196], [-5.971, 5.457, 24.158], [-3.746, 8.627, 24.151], [-6.307, 8.076, 24.006], [0.024, 1.165, 23.808], [-4.08, 11.263, 23.984], [2.248, 4.356, 23.808], [-0.375, 3.833, 23.861], [-2.996, 3.33, 24.115], [1.864, 7.033, 23.868], [-0.765, 6.506, 24.138], [-3.387, 5.983, 24.233], [-1.136, 9.173, 24.322]]}}, {"contact_face": "(100)", "contact_strains_percent": [0.9, -4.5], "area_angstrom2": 57.0, "formula": "Cd12Rh30Te26V24Zn14", "electron_barrier_eV": 0.35, "hole_barrier_eV": 1.13, "interface_energy_J_per_m2": 0.93, "k_mesh": [4, 4, 1], "largest_force_eV_per_angstrom": 0.057, "relaxation_settled": true, "thickest_mixed_layer_angstrom": 0.0, "contact_atoms": 54, "contact_atoms_over_3.6_angstrom_from_the_semiconductors": 30, "structure_from_the_learned_potential": {"lattice_angstrom": [[4.468, 6.376, 0.0], [-4.468, 6.376, 0.0], [-1.48, 4.231, 41.46]], "species": ["Rh", "Rh", "Rh", "Rh", "Rh", "Rh", "V", "V", "V", "V", "V", "V", "Rh", "Rh", "Rh", "Rh", "Rh", "Rh", "Zn", "Zn", "Te", "Te", "Te", "Te", "Cd", "Cd", "Zn", "Te", "Zn", "Te", "Te", "Cd", "Te", "Cd", "Zn", "Te", "Zn", "Te", "Te", "Cd", "Te", "Cd", "Zn", "Te", "Zn", "Te", "Te", "Cd", "Te", "Cd", "Zn", "Te", "Zn", "Te", "Te", "Cd", "Te", "Cd", "Zn", "Zn", "Te", "Te", "Cd", "Cd", "Te", "Te", "Te", "Te", "Zn", "Zn", "Rh", "Rh", "Rh", "Rh", "Rh", "Rh", "V", "V", "V", "V", "V", "V", "Rh", "Rh", "Rh", "Rh", "Rh", "Rh", "V", "V", "V", "V", "V", "V", "Rh", "Rh", "Rh", "Rh", "Rh", "Rh", "V", "V", "V", "V", "V", "V"], "cartesian_positions_angstrom": [[1.092, 3.757, -16.873], [1.092, 10.134, -16.873], [2.425, 5.96, -16.818], [-2.044, 5.96, -16.818], [-0.176, 1.485, -16.82], [-0.178, 7.862, -16.82], [2.108, 8.073, -15.447], [-2.359, 8.073, -15.446], [0.129, 12.172, -15.375], [0.129, 5.796, -15.376], [-1.098, 3.758, -15.357], [-1.098, 10.134, -15.356], [1.178, 10.142, -14.2], [1.177, 3.766, -14.2], [-0.098, 1.488, -14.023], [2.34, 6.106, -14.016], [-2.127, 6.106, -14.015], [-0.098, 7.864, -14.023], [0.088, 11.965, -12.69], [0.089, 5.589, -12.689], [2.172, 8.341, -12.495], [-2.296, 8.341, -12.495], [0.0, 11.342, -10.082], [0.0, 4.966, -10.082], [2.237, 3.281, -9.883], [-2.231, 3.28, -9.884], [-4.473, 6.372, -7.802], [-2.239, 7.818, -7.81], [-0.005, 6.372, -7.802], [2.229, 7.818, -7.81], [0.0, 11.288, -5.585], [2.234, 3.188, -5.585], [0.0, 4.912, -5.585], [2.234, 9.564, -5.585], [-4.468, 6.376, -3.351], [-2.234, 7.841, -3.351], [0.0, 6.376, -3.351], [2.234, 7.841, -3.351], [0.0, 11.288, -1.117], [2.234, 3.188, -1.117], [0.0, 4.912, -1.117], [2.234, 9.564, -1.117], [-4.468, 6.376, 1.117], [-2.234, 7.841, 1.117], [0.0, 6.376, 1.117], [2.234, 7.841, 1.117], [0.0, 11.288, 3.351], [2.234, 3.188, 3.351], [0.0, 4.912, 3.351], [2.234, 9.564, 3.351], [-4.468, 6.376, 5.585], [-2.234, 7.841, 5.585], [0.0, 6.376, 5.585], [2.234, 7.841, 5.585], [0.006, 11.291, 7.828], [2.242, 3.197, 7.786], [0.005, 4.914, 7.828], [2.242, 9.573, 7.786], [4.47, 6.387, 10.041], [0.002, 6.387, 10.04], [2.236, 7.832, 10.028], [-2.232, 7.832, 10.027], [2.252, 3.29, 12.102], [-2.216, 3.29, 12.102], [0.014, 11.349, 12.314], [0.014, 4.973, 12.314], [-2.29, 8.345, 14.713], [2.177, 8.344, 14.713], [0.104, 5.598, 14.922], [0.103, 11.974, 14.922], [2.353, 6.12, 16.25], [-2.114, 6.12, 16.25], [-0.089, 1.502, 16.25], [-0.088, 7.879, 16.251], [1.199, 3.772, 16.433], [1.2, 10.148, 16.433], [-1.081, 10.144, 17.587], [-1.081, 3.767, 17.588], [0.148, 5.812, 17.598], [0.148, 12.188, 17.597], [2.121, 8.082, 17.679], [-2.347, 8.083, 17.678], [-0.17, 1.503, 19.047], [-0.17, 7.88, 19.048], [2.441, 5.972, 19.056], [-2.027, 5.973, 19.056], [1.118, 10.13, 19.108], [1.118, 3.754, 19.108], [-4.192, 5.794, 20.483], [-2.494, 8.048, 20.543], [-1.133, 3.712, 20.381], [-1.133, 10.088, 20.381], [0.276, 5.794, 20.483], [1.974, 8.048, 20.542], [1.064, 10.127, 21.858], [-1.849, 5.84, 21.847], [-0.322, 1.572, 21.838], [-0.322, 7.948, 21.838], [1.064, 3.75, 21.858], [2.619, 5.839, 21.847], [-3.982, 5.912, 23.216], [-2.595, 7.969, 23.298], [-1.233, 3.641, 23.15], [-1.233, 10.018, 23.151], [0.486, 5.912, 23.215], [1.873, 7.969, 23.297]]}, "structure_relaxed_in_r2scan": {"lattice_angstrom": [[4.468, 6.376, 0.0], [-4.468, 6.376, 0.0], [-1.489, 4.245, 41.365]], "species": ["Rh", "Rh", "Rh", "Rh", "Rh", "Rh", "V", "V", "V", "V", "V", "V", "Rh", "Rh", "Rh", "Rh", "Rh", "Rh", "Zn", "Zn", "Te", "Te", "Te", "Te", "Cd", "Cd", "Zn", "Te", "Zn", "Te", "Te", "Cd", "Te", "Cd", "Zn", "Te", "Zn", "Te", "Te", "Cd", "Te", "Cd", "Zn", "Te", "Zn", "Te", "Te", "Cd", "Te", "Cd", "Zn", "Te", "Zn", "Te", "Te", "Cd", "Te", "Cd", "Zn", "Zn", "Te", "Te", "Cd", "Cd", "Te", "Te", "Te", "Te", "Zn", "Zn", "Rh", "Rh", "Rh", "Rh", "Rh", "Rh", "V", "V", "V", "V", "V", "V", "Rh", "Rh", "Rh", "Rh", "Rh", "Rh", "V", "V", "V", "V", "V", "V", "Rh", "Rh", "Rh", "Rh", "Rh", "Rh", "V", "V", "V", "V", "V", "V"], "cartesian_positions_angstrom": [[1.097, 3.758, -16.857], [1.098, 10.134, -16.857], [2.49, 5.928, -16.796], [-1.978, 5.929, -16.796], [-0.196, 1.509, -16.83], [-0.196, 7.885, -16.83], [2.087, 8.069, -15.482], [-2.381, 8.069, -15.481], [0.182, 12.196, -15.392], [0.182, 5.819, -15.393], [-1.06, 3.765, -15.347], [-1.06, 10.142, -15.347], [1.197, 10.126, -14.222], [1.197, 3.75, -14.222], [-0.12, 1.502, -14.041], [2.379, 6.069, -14.02], [-2.089, 6.069, -14.02], [-0.12, 7.878, -14.041], [0.129, 11.93, -12.695], [0.129, 5.554, -12.695], [2.151, 8.301, -12.512], [-2.317, 8.301, -12.512], [-0.034, 11.35, -10.064], [-0.034, 4.974, -10.064], [2.203, 3.276, -9.927], [-2.265, 3.276, -9.927], [-4.478, 6.378, -7.81], [-2.245, 7.834, -7.808], [-0.01, 6.378, -7.81], [2.223, 7.834, -7.808], [0.0, 11.288, -5.585], [2.234, 3.188, -5.585], [0.0, 4.912, -5.585], [2.234, 9.564, -5.585], [-4.468, 6.376, -3.351], [-2.234, 7.841, -3.351], [0.0, 6.376, -3.351], [2.234, 7.841, -3.351], [0.0, 11.288, -1.117], [2.234, 3.188, -1.117], [0.0, 4.912, -1.117], [2.234, 9.564, -1.117], [-4.468, 6.376, 1.117], [-2.234, 7.841, 1.117], [0.0, 6.376, 1.117], [2.234, 7.841, 1.117], [0.0, 11.288, 3.351], [2.234, 3.188, 3.351], [0.0, 4.912, 3.351], [2.234, 9.564, 3.351], [-4.468, 6.376, 5.585], [-2.234, 7.841, 5.585], [0.0, 6.376, 5.585], [2.234, 7.841, 5.585], [-0.006, 11.298, 7.821], [2.229, 3.194, 7.811], [-0.005, 4.922, 7.821], [2.229, 9.57, 7.811], [4.46, 6.387, 10.051], [-0.007, 6.387, 10.051], [2.225, 7.845, 10.043], [-2.243, 7.845, 10.043], [2.207, 3.286, 12.165], [-2.26, 3.286, 12.165], [-0.029, 11.362, 12.309], [-0.029, 4.986, 12.309], [-2.322, 8.308, 14.752], [2.146, 8.308, 14.752], [0.143, 5.561, 14.948], [0.143, 11.937, 14.948], [2.395, 6.074, 16.277], [-2.073, 6.075, 16.277], [-0.119, 1.516, 16.281], [-0.119, 7.892, 16.281], [1.204, 3.761, 16.478], [1.205, 10.137, 16.478], [-1.046, 10.16, 17.606], [-1.046, 3.783, 17.606], [0.207, 5.839, 17.657], [0.207, 12.216, 17.657], [2.089, 8.078, 17.709], [-2.379, 8.078, 17.709], [-0.196, 1.546, 19.06], [-0.196, 7.923, 19.06], [2.499, 5.963, 19.056], [-1.969, 5.964, 19.056], [1.146, 10.134, 19.117], [1.146, 3.758, 19.117], [-4.149, 5.826, 20.489], [-2.522, 8.022, 20.538], [-1.115, 3.71, 20.369], [-1.115, 10.086, 20.37], [0.319, 5.826, 20.488], [1.946, 8.022, 20.538], [1.092, 10.108, 21.84], [-1.841, 5.837, 21.791], [-0.344, 1.591, 21.792], [-0.344, 7.967, 21.792], [1.092, 3.732, 21.84], [2.627, 5.837, 21.791], [-4.008, 5.883, 23.114], [-2.603, 7.963, 23.243], [-1.202, 3.67, 23.094], [-1.202, 10.046, 23.094], [0.459, 5.883, 23.114], [1.865, 7.963, 23.243]]}}, {"contact_face": "(100)", "contact_strains_percent": [1.4, -5.0], "area_angstrom2": 85.5, "formula": "Cd19Rh43Te43V36Zn20", "electron_barrier_eV": 0.56, "hole_barrier_eV": 0.91, "interface_energy_J_per_m2": 0.97, "k_mesh": [4, 2, 1], "largest_force_eV_per_angstrom": 0.065, "relaxation_settled": true, "thickest_mixed_layer_angstrom": 0.1, "contact_atoms": 79, "contact_atoms_over_3.6_angstrom_from_the_semiconductors": 45, "structure_from_the_learned_potential": {"lattice_angstrom": [[4.468, 6.376, 0.0], [-8.936, 6.376, 0.0], [-3.151, 2.665, 42.711]], "species": ["Rh", "Rh", "Rh", "Rh", "Rh", "Rh", "Rh", "Rh", "Rh", "V", "V", "V", "V", "V", "V", "V", "V", "V", "Rh", "Rh", "Rh", "Rh", "Rh", "Rh", "Rh", "Rh", "Rh", "Zn", "Te", "Zn", "Te", "Te", "Te", "Cd", "Te", "Te", "Te", "Te", "Cd", "Cd", "Cd", "Zn", "Te", "Zn", "Te", "Zn", "Te", "Te", "Cd", "Te", "Cd", "Te", "Cd", "Zn", "Te", "Zn", "Te", "Zn", "Te", "Te", "Cd", "Te", "Cd", "Te", "Cd", "Zn", "Te", "Zn", "Te", "Zn", "Te", "Te", "Cd", "Te", "Cd", "Te", "Cd", "Zn", "Te", "Zn", "Te", "Zn", "Te", "Te", "Cd", "Te", "Cd", "Te", "Cd", "Zn", "Te", "Zn", "Te", "Zn", "Te", "Cd", "Cd", "Te", "Cd", "Te", "Te", "Te", "Zn", "Te", "Zn", "Te", "Te", "Te", "Rh", "Rh", "Rh", "Rh", "Rh", "Rh", "Zn", "Rh", "V", "V", "V", "V", "V", "V", "V", "V", "V", "Rh", "Rh", "Rh", "Rh", "Rh", "Rh", "Rh", "Rh", "Rh", "V", "V", "V", "V", "V", "V", "V", "V", "V", "Rh", "Rh", "Rh", "Rh", "Rh", "Rh", "Rh", "Rh", "Rh", "V", "V", "V", "V", "V", "V", "V", "V", "V"], "cartesian_positions_angstrom": [[-0.481, 4.716, -17.945], [-3.016, 5.229, -17.896], [-5.483, 6.001, -17.933], [-7.99, 6.616, -17.87], [0.523, 8.384, -17.824], [-4.4, 9.872, -17.861], [2.923, 7.301, -17.802], [2.054, 4.273, -17.811], [-1.936, 9.136, -17.848], [0.367, 2.516, -16.849], [-6.093, 8.254, -16.838], [-2.123, 3.213, -16.62], [-3.536, 7.411, -16.65], [-1.156, 6.782, -16.512], [-4.783, 4.141, -16.331], [-2.745, 11.14, -16.232], [1.239, 6.231, -16.139], [-5.173, 11.761, -16.042], [-0.437, 4.391, -15.268], [1.985, 3.654, -15.174], [-7.762, 7.19, -15.193], [-1.319, 1.426, -15.116], [-4.451, 9.276, -15.166], [-5.296, 6.425, -15.191], [-1.872, 8.814, -15.17], [-2.905, 5.191, -15.079], [0.706, 8.726, -14.971], [-0.621, 6.597, -14.018], [-3.539, 11.358, -13.712], [-3.469, 7.284, -13.717], [2.047, 5.828, -13.607], [-1.866, 3.35, -13.325], [-6.219, 8.313, -13.323], [-4.908, 4.452, -13.254], [-1.555, 8.225, -12.216], [-4.486, 5.102, -10.207], [0.03, 5.066, -10.152], [-4.474, 11.445, -10.094], [-2.258, 9.844, -9.702], [-2.228, 3.569, -9.663], [2.244, 3.539, -9.57], [-4.462, 6.389, -7.835], [-2.218, 7.819, -7.798], [-8.962, 6.339, -7.822], [-6.716, 7.801, -7.8], [0.009, 6.327, -7.848], [2.219, 7.848, -7.838], [-4.468, 4.912, -5.585], [-2.234, 9.564, -5.585], [-4.468, 11.288, -5.585], [2.234, 3.188, -5.585], [0.0, 4.912, -5.585], [-2.234, 3.188, -5.585], [-4.468, 6.376, -3.351], [-2.234, 7.841, -3.351], [-8.936, 6.376, -3.351], [-6.702, 7.841, -3.351], [0.0, 6.376, -3.351], [2.234, 7.841, -3.351], [-4.468, 4.912, -1.117], [-2.234, 9.564, -1.117], [-4.468, 11.288, -1.117], [2.234, 3.188, -1.117], [0.0, 4.912, -1.117], [-2.234, 3.188, -1.117], [-4.468, 6.376, 1.117], [-2.234, 7.841, 1.117], [-8.936, 6.376, 1.117], [-6.702, 7.841, 1.117], [0.0, 6.376, 1.117], [2.234, 7.841, 1.117], [-4.468, 4.912, 3.351], [-2.234, 9.564, 3.351], [-4.468, 11.288, 3.351], [2.234, 3.188, 3.351], [0.0, 4.912, 3.351], [-2.234, 3.188, 3.351], [-4.468, 6.376, 5.585], [-2.234, 7.841, 5.585], [-8.936, 6.376, 5.585], [-6.702, 7.841, 5.585], [0.0, 6.376, 5.585], [2.234, 7.841, 5.585], [-4.461, 4.938, 7.858], [-2.205, 9.557, 7.816], [-4.44, 11.275, 7.774], [2.263, 3.182, 7.806], [-0.014, 4.876, 7.797], [-2.266, 3.185, 7.804], [-8.902, 6.382, 9.954], [2.189, 7.743, 9.968], [-0.08, 6.382, 9.974], [-6.629, 7.829, 10.055], [-4.395, 6.354, 10.13], [-2.236, 7.907, 10.133], [2.37, 3.594, 11.822], [-2.282, 9.842, 12.186], [-0.14, 4.803, 12.136], [-2.289, 2.957, 12.23], [-4.419, 11.62, 12.276], [-4.336, 4.919, 12.42], [-1.489, 1.436, 14.776], [-0.561, 4.79, 14.809], [-3.432, 9.101, 14.991], [-3.244, 5.28, 14.946], [-0.309, 8.237, 15.113], [2.025, 3.859, 15.078], [-6.595, 6.845, 15.64], [1.313, 6.215, 16.35], [0.378, 2.231, 16.512], [-2.105, 3.45, 16.466], [-4.106, 7.099, 16.555], [-1.471, 6.364, 16.539], [-4.775, 4.079, 16.636], [3.725, 5.478, 16.563], [-2.913, 10.979, 16.697], [-2.064, 8.685, 17.588], [0.362, 8.192, 17.779], [-4.571, 9.348, 17.688], [-1.618, 1.265, 17.902], [1.987, 3.812, 17.761], [-0.366, 4.542, 17.77], [-8.009, 6.741, 18.128], [-3.17, 5.3, 18.032], [-5.708, 6.045, 18.179], [1.222, 5.96, 19.138], [3.66, 5.143, 19.219], [-3.737, 7.504, 19.276], [-2.237, 3.31, 19.27], [-1.302, 6.573, 19.28], [0.256, 2.582, 19.266], [-2.849, 10.674, 19.303], [-4.78, 3.856, 19.343], [-6.203, 8.285, 19.374], [-5.489, 5.965, 20.774], [-1.908, 8.711, 20.556], [-3.057, 5.315, 20.871], [-7.898, 6.634, 20.633], [-4.535, 9.541, 20.749], [3.036, 7.371, 20.495], [1.896, 3.944, 20.778], [0.582, 8.059, 20.471], [-0.532, 4.63, 20.809], [-3.676, 7.53, 22.07], [-4.742, 3.651, 22.07], [-1.187, 6.84, 22.094], [-6.179, 8.144, 22.099], [-2.745, 10.792, 22.068], [0.269, 2.422, 22.014], [3.737, 5.251, 22.043], [-2.225, 3.063, 22.024], [1.287, 6.078, 22.002], [-5.324, 5.857, 23.301], [-2.086, 8.904, 23.58], [-2.906, 5.223, 23.37], [-7.833, 6.618, 23.264], [-4.554, 9.591, 23.618], [3.116, 7.355, 23.313], [1.968, 3.903, 23.504], [0.593, 8.072, 23.421], [-0.479, 4.601, 23.398]]}, "structure_relaxed_in_r2scan": {"lattice_angstrom": [[4.468, 6.376, 0.0], [-8.936, 6.376, 0.0], [-3.192, 2.654, 42.65]], "species": ["Rh", "Rh", "Rh", "Rh", "Rh", "Rh", "Rh", "Rh", "Rh", "V", "V", "V", "V", "V", "V", "V", "V", "V", "Rh", "Rh", "Rh", "Rh", "Rh", "Rh", "Rh", "Rh", "Rh", "Zn", "Te", "Zn", "Te", "Te", "Te", "Cd", "Te", "Te", "Te", "Te", "Cd", "Cd", "Cd", "Zn", "Te", "Zn", "Te", "Zn", "Te", "Te", "Cd", "Te", "Cd", "Te", "Cd", "Zn", "Te", "Zn", "Te", "Zn", "Te", "Te", "Cd", "Te", "Cd", "Te", "Cd", "Zn", "Te", "Zn", "Te", "Zn", "Te", "Te", "Cd", "Te", "Cd", "Te", "Cd", "Zn", "Te", "Zn", "Te", "Zn", "Te", "Te", "Cd", "Te", "Cd", "Te", "Cd", "Zn", "Te", "Zn", "Te", "Zn", "Te", "Cd", "Cd", "Te", "Cd", "Te", "Te", "Te", "Zn", "Te", "Zn", "Te", "Te", "Te", "Rh", "Rh", "Rh", "Rh", "Rh", "Rh", "Zn", "Rh", "V", "V", "V", "V", "V", "V", "V", "V", "V", "Rh", "Rh", "Rh", "Rh", "Rh", "Rh", "Rh", "Rh", "Rh", "V", "V", "V", "V", "V", "V", "V", "V", "V", "Rh", "Rh", "Rh", "Rh", "Rh", "Rh", "Rh", "Rh", "Rh", "V", "V", "V", "V", "V", "V", "V", "V", "V"], "cartesian_positions_angstrom": [[-0.465, 4.721, -17.926], [-2.994, 5.266, -17.861], [-5.476, 6.005, -17.937], [-7.982, 6.623, -17.909], [0.548, 8.385, -17.819], [-4.386, 9.859, -17.878], [2.95, 7.317, -17.835], [2.064, 4.238, -17.865], [-1.914, 9.13, -17.889], [0.379, 2.534, -16.878], [-6.068, 8.208, -16.769], [-2.079, 3.214, -16.54], [-3.562, 7.457, -16.646], [-1.172, 6.808, -16.517], [-4.728, 4.127, -16.353], [-2.716, 11.146, -16.306], [1.231, 6.244, -16.236], [-5.181, 11.714, -16.134], [-0.437, 4.478, -15.264], [1.969, 3.696, -15.23], [-7.771, 7.175, -15.221], [-1.344, 1.322, -15.158], [-4.423, 9.4, -15.19], [-5.312, 6.332, -15.193], [-1.866, 8.863, -15.204], [-2.923, 5.152, -15.014], [0.679, 8.669, -14.974], [-0.734, 6.601, -13.971], [-3.35, 11.382, -13.71], [-3.486, 7.332, -13.768], [1.884, 5.819, -13.619], [-1.861, 3.276, -13.346], [-6.232, 8.399, -13.389], [-4.855, 4.47, -13.152], [-1.581, 8.25, -12.198], [-4.491, 5.077, -10.151], [0.02, 5.046, -10.146], [-4.484, 11.455, -10.124], [-2.285, 9.848, -9.69], [-2.228, 3.525, -9.716], [2.246, 3.525, -9.603], [-4.462, 6.401, -7.82], [-2.216, 7.819, -7.793], [-8.972, 6.328, -7.84], [-6.72, 7.806, -7.805], [0.012, 6.314, -7.861], [2.216, 7.847, -7.839], [-4.468, 4.912, -5.585], [-2.234, 9.564, -5.585], [-4.468, 11.288, -5.585], [2.234, 3.188, -5.585], [0.0, 4.912, -5.585], [-2.234, 3.188, -5.585], [-4.468, 6.376, -3.351], [-2.234, 7.841, -3.351], [-8.936, 6.376, -3.351], [-6.702, 7.841, -3.351], [0.0, 6.376, -3.351], [2.234, 7.841, -3.351], [-4.468, 4.912, -1.117], [-2.234, 9.564, -1.117], [-4.468, 11.288, -1.117], [2.234, 3.188, -1.117], [0.0, 4.912, -1.117], [-2.234, 3.188, -1.117], [-4.468, 6.376, 1.117], [-2.234, 7.841, 1.117], [-8.936, 6.376, 1.117], [-6.702, 7.841, 1.117], [0.0, 6.376, 1.117], [2.234, 7.841, 1.117], [-4.468, 4.912, 3.351], [-2.234, 9.564, 3.351], [-4.468, 11.288, 3.351], [2.234, 3.188, 3.351], [0.0, 4.912, 3.351], [-2.234, 3.188, 3.351], [-4.468, 6.376, 5.585], [-2.234, 7.841, 5.585], [-8.936, 6.376, 5.585], [-6.702, 7.841, 5.585], [0.0, 6.376, 5.585], [2.234, 7.841, 5.585], [-4.457, 4.947, 7.86], [-2.202, 9.556, 7.831], [-4.435, 11.282, 7.772], [2.273, 3.169, 7.836], [-0.005, 4.871, 7.789], [-2.267, 3.184, 7.823], [-8.89, 6.374, 9.968], [2.199, 7.745, 9.983], [-0.076, 6.37, 9.975], [-6.618, 7.837, 10.092], [-4.372, 6.363, 10.143], [-2.214, 7.92, 10.144], [2.376, 3.594, 11.89], [-2.248, 9.868, 12.197], [-0.12, 4.823, 12.151], [-2.26, 2.96, 12.259], [-4.398, 11.618, 12.28], [-4.302, 4.934, 12.427], [-1.502, 1.417, 14.783], [-0.56, 4.824, 14.848], [-3.222, 9.026, 14.954], [-3.238, 5.293, 14.963], [-0.183, 8.219, 15.092], [2.02, 3.843, 15.104], [-6.621, 6.812, 15.637], [1.293, 6.18, 16.407], [0.348, 2.229, 16.539], [-2.1, 3.46, 16.501], [-4.117, 7.147, 16.559], [-1.465, 6.446, 16.569], [-4.789, 4.074, 16.636], [3.692, 5.436, 16.555], [-2.934, 10.944, 16.7], [-2.04, 8.714, 17.65], [0.358, 8.169, 17.804], [-4.602, 9.359, 17.711], [-1.626, 1.231, 17.937], [1.945, 3.792, 17.802], [-0.426, 4.584, 17.816], [-8.013, 6.744, 18.123], [-3.21, 5.296, 18.0], [-5.717, 6.053, 18.167], [1.207, 5.955, 19.177], [3.657, 5.168, 19.22], [-3.736, 7.521, 19.275], [-2.253, 3.284, 19.26], [-1.317, 6.568, 19.288], [0.247, 2.566, 19.282], [-2.872, 10.66, 19.323], [-4.799, 3.849, 19.317], [-6.204, 8.269, 19.352], [-5.477, 5.954, 20.751], [-1.919, 8.725, 20.557], [-3.046, 5.3, 20.807], [-7.892, 6.641, 20.618], [-4.544, 9.527, 20.762], [3.031, 7.374, 20.475], [1.902, 3.91, 20.776], [0.542, 8.066, 20.45], [-0.52, 4.599, 20.792], [-3.686, 7.494, 22.026], [-4.752, 3.671, 22.036], [-1.201, 6.813, 22.032], [-6.187, 8.123, 22.096], [-2.748, 10.812, 22.073], [0.263, 2.427, 21.997], [3.73, 5.248, 21.989], [-2.239, 3.069, 21.968], [1.28, 6.071, 21.972], [-5.351, 5.882, 23.29], [-2.09, 8.868, 23.52], [-2.93, 5.216, 23.298], [-7.852, 6.627, 23.226], [-4.548, 9.564, 23.571], [3.1, 7.347, 23.238], [1.962, 3.889, 23.459], [0.554, 8.073, 23.358], [-0.498, 4.587, 23.376]]}}], "notes_on_the_results": {"notes": ["in cell 4 the two interfaces together are rich in the semiconductor's anions, as the search could choose among a face's endings and add atoms; a real contact with fewer to draw on could have another barrier", "at electron barriers under 0.16 eV the Fermi level is inside r²SCAN's own conduction band, whose electrons may hold the barrier up", "the search could add or remove atoms at the chemical potentials given, as if from a reservoir, and the interface energy includes what that gained; had the two crystals been their only source, with pure elements left over or the alloy's proportions shifted, the same cells would give 1.36 J/m², or less if those elements reacted in turn"]}, "run_times": ["structure search with the learned potential PET-MAD, 5 runs (106 to 166 atoms): 531 to 1,436 s each on 16 vCPUs (AMD EPYC, Intel Xeon).", "r²SCAN relaxation in our DFT code, 4 runs (106 to 166 atoms): 333 to 1,381 s each on 16 vCPUs (Intel Xeon).", "r²SCAN single point in our DFT code (166 atoms): 390 s on 60 vCPUs (AMD EPYC).", "r²SCAN single point in our DFT code, 2 runs (161 to 164 atoms): 103 to 115 s each on 60 vCPUs (AMD EPYC).", "r²SCAN single point in our DFT code (106 atoms): 310 s on 16 vCPUs (Intel Xeon)."]}